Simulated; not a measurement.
{"formula": "Mg2ZnSeS2", "space_group": "Cmc2_1", "property": "point defect", "of": {"defect": "Al on Zn's site"}, "method": {"name": "r²SCAN supercell at one k-point, searched from several starting structures in PBEsol, corrected for its size, and set against HSE06's band edges", "program": "VASP 6.6.1, with our DFT code for the band edges and the permittivity, and pydefect 0.10.1 for the correction", "known_error": "Twenty donors' levels were 0.15 eV from measured ones on average, but the seven deeper than 0.1 eV were 0.4 off and the worst 1.4; formation energies were 0.5 eV off for Schottky and Frenkel pairs, nearly all in halides, and a like calculation of neutral oxygen vacancies was 0.8 eV off."}, "notes": ["Charges from +1 to −1 were calculated, in a supercell of 48 atoms whose images lie 9.6 Å apart. There, at one mean-value k-point, away from Γ, VASP relaxed 13 defect structures with PBEsol, and then, with r²SCAN, the best at each charge that the defect held. A relaxation stops, often at its first step in the second functional, once it is predicted to gain under 4 meV more in the first or 8 meV in the second, and that gain is counted. One that runs out of steps may have up to 50 meV left. The size correction (after Kumagai and Oba) uses a static permittivity of 7.0 to 7.6 by axis.", "The remaining notes are on the crystal's structure and ground state.", "The gap in r²SCAN is typically 20 to 30% too narrow, by our tests."], "caution": "Some of these results are doubtful; see the notes after them.", "structure": {"cell": {"a": 11.991, "b": 6.971, "c": 6.532}, "sites": [["Mg", "8b", 0.1706, 0.1625, 0], ["Zn", "4a", 0, 0.3251, 0.4845], ["Se", "4a", 0, 0.3421, 0.8607], ["S", "8b", 0.163, 0.1692, 0.3759]], "relaxed_in": "r²SCAN", "starting_structure": "a calculated one from the Alexandria database"}, "values": {"host_band_gap_eV": 3.81, "stable_charges": [1, 0], "further_charges_may_be_stable": true, "transition_levels": [{"charges": "+1/0", "above_valence_band_eV": null, "below_conduction_band_eV": null}], "formation_energy_with_fermi_level_at_valence_band_top_eV": {"+1": -2.45, "0": null, "-1": 5.09}, "formation_energy_with_fermi_level_in_mid_gap_eV": -0.54, "growth_for_these_energies": {"favours_the_defect": "most", "chemical_potentials_from_elements_at_0_K_eV": {"Al": -0.07, "Zn": 0.0}, "in_equilibrium_with": ["the phases into which the crystal would decompose, in its place", "elemental Zn", "solid ZnSe from the Materials Project", "solid ZnAl₂Se₄ from the Materials Project"]}, "unpaired_electrons": {"+1": 0, "0": 1}}, "ground_state": {"method": "r²SCAN", "program": "our DFT code", "energy_above_hull_meV_per_atom": 36, "magnetic_order": "none"}, "notes_on_the_results": {"notes": ["Aligned by the mean electrostatic potential, HSE06's valence-band top lies 0.40 eV below r²SCAN's, and its conduction-band bottom 0.04 eV above r²SCAN's, whose gap is 3.37 eV with the supercell's settings. Unless it is said below, a deep level stays put while those edges move, so its depth changes by that edge's shift.", "It isn't known whether the defect can turn negative.", "At a charge of +1, it has 2 S at 2.27 Å and 2 Se at 2.39 Å, where Zn had 2 S at 2.35 Å and 2 Se at 2.46 Å. At a charge of 0 the defect has the localised electron. 27% of its orbital is on one Al, with 30% in all on two S, 13% on one Se and 7% on one Zn, up to 4.3 Å away. The Al's 2 bonds to S, of 2.27 Å, lengthen by 0.07 Å, and its 2 bonds to Se, of 2.39 Å, lengthen by between 0.07 and 0.28 Å. The Al moves 0.47 Å relative to those neighbours.", "At a charge of −1 it or the atoms near it can rearrange, but the best such structure that was found misses being stable by 0.17 eV where it comes nearest: it has 2 S at 2.39 Å, 1 Se at 2.46 Å and 2 Mg at 2.80 Å, where Zn had 2 S at 2.35 Å and 2 Se at 2.46 Å (of which 1 Se is now 3.70 Å away), and lies 1.4 Å off the site.", "These energies put the crystal 36 meV per atom above its competing phases of other formulas, so it is taken as level with them, which narrows the chemical potentials' range or fixes them.", "The following capture's numbers are only for information, and aren't settled, since the energy of one of its two charges isn't. At a charge of 0 the defect can capture a hole from the valence-band top, which frees 3.56 eV. The atoms then move, by 4.5 amu^½ Å in mass-weighted distance, and give 1.31 eV to phonons, so the emission peaks at 2.25 eV. Of that relaxation, 0.17 eV is the correction for the cell's size, mostly for the ions' polarisation beyond it. The motion and its forces are only those within the cell. By the forces that set off that motion, the phonons' mean energy is 32 meV, and so the Huang–Rhys factor is 41. That makes the band 0.48 eV wide at half its height in the cold, and 0.65 eV at 300 K. The two states' parabolas cross 0.97 eV up, which is the classical barrier to capture without light. Any error in HSE06's gap passes into these energies.", "At a charge of 0 the electron is loosely trapped. In our tests such ones came out up to 1.1 eV deeper than in HSE06, so that charge's energy and levels aren't settled.", "These numbers aren't settled, and are only for information. With the Fermi level at the valence-band top, the formation energy came out at 1.11 eV at a charge of 0. A localised carrier's energy is from an orbital of the distorted cell without it, and moves with its band edge from r²SCAN to HSE06. Counted from the valence-band top, the runs put the level (+1/0) at 3.56 eV.", "With the Fermi level less than 2.45 eV above the valence-band top its energy is below zero, so it would form until it had pushed the Fermi level back.", "Only the nearest neighbours are listed, so longer bonds may be left out. HSE06 often makes so wide a gap too narrow, by a few tenths of an eV or, in the widest, by over 2 eV, so levels may lie further from one edge or both than is given, and one just inside the true gap may be missed. The edges' error also passes into the formation energies of charged states, and of those with a shallow or localised carrier."]}, "run_times": {"this_property": ["Our DFT code, r²SCAN single point (12 atoms, 36 k-points): 14 s on 4 vCPUs (Intel Xeon Platinum 8259CL).", "Our DFT code, HSE06 single point (12 atoms, 3×3×3 k-mesh): 29 s on 16 vCPUs (AMD EPYC).", "Our DFT code, r²SCAN single point with band energies (12 atoms, 105 k-points, bands at 4 k-points): 11 s on 4 vCPUs (Intel Xeon 6975P-C).", "Our DFT code, r²SCAN DFPT Γ-point phonons, permittivity and Born charges with their ground state (12 atoms, 36 k-points, further k-points of its own for the field's response): 39 s on 16 vCPUs (AMD EPYC).", "pydefect, finite-size charge corrections, 16 runs: 1 to 3 s each on 4 vCPUs, summing to 35 s.", "Its runs, timed or not, include those on the perfect crystal, and any on an element, but not those behind its hull of competing phases."]}}